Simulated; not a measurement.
{"material": "amorphous B₅₃Si₄₇ at 2.061 g/cm³", "family": "covalent amorphous films", "design": {"base": "Si", "second": "B", "second_percent": 53, "third": null, "third_percent": 0, "fourth": null, "fourth_percent": 0, "packing": 87}, "nominal_atomic_percent": {"B": 53.0, "Si": 47.0}, "method": "One cell of this glass, which learned potentials quenched from the melt and DFT then relaxed. One cell's values scatter about the glass's. Springs hindered gas molecules from forming while it was hot, and where there is Si they also hinder any O from bonding to C or H. The density is an input. So fast a quench leaves far more dangling bonds than a real film has, and the composition may really crystallise or unmix. VASP then calculated the cells in r²SCAN+rVV10 at one k-point, without spin. A cell counts as relaxed if no force is over 0.15 eV/Å. A learned potential proposes how the ions follow a strain or a field, and directions in which it slides are pinned. That can leave one cell's modulus a fifth too high. The moduli are Voigt's averages, an upper bound. Neighbours are counted within 0.4 Å of the sum of their covalent radii but not across four-membered rings, and their means are over the atoms other than hydrogen. The mean bond length averages each kind of bond's median, and leaves out bonds to hydrogen. The formation energy is from the elements' crystals and molecules, whose runs had their own cutoff and k-meshes, with no correction. The electrons' responses are plain r²SCAN's. The spectrum is of independent electrons on a finer mesh, with the empty bands raised by HSE06's shift. The index is at 633 nm, from ε∞ in a finite field, with that spectrum's dispersion. A defect's absorption can pull a cell's index below √ε∞.", "check_against_measurements": {"summary": "Against measurements on deposited films, at their measured densities, this method's mean error, and its root-mean-square error in a change, were: Young's modulus 15% high and 31% (9 cases, and 4 with no value); index 31% high and 76% (10 cases, and 7 with no value); dielectric constant κ 4% low and 23% (13 cases, and 1 with no value). Over amorphous materials of all sorts, they were 1% high and 2% for 50 bond lengths, and 1% high and 13% for 53 coordination numbers. The index did no better than predicting no change. No formation energy or thermal conductivity was compared.", "properties": {"Young's modulus": {"bar": "missed, with an error in a change of 31%, against a bar of 22% and 143% for predicting no change", "least_change_taken_as_resolved": "37%"}, "dielectric constant κ": {"bar": "missed, with an error in a change of 23%, against a bar of 15% and 40% for predicting no change", "least_change_taken_as_resolved": "27%"}, "mean bond length": {"bar": "missed, with an error in a change of 2.7% among films, against a bar of 2% and 22% for predicting no change", "least_change_taken_as_resolved": "4%"}, "mean coordination number": {"bar": "missed, with an error in a change of 13% (15% among films), against a bar of 10% and 69% for predicting no change", "least_change_taken_as_resolved": "17%"}}, "failed": {"refractive index": "an error in a change of 76%, against a bar of 3.5% and 18% for predicting no change"}}, "atoms_in_the_cell": {"B": 52, "Si": 46}, "density_g_per_cm3": 2.061, "youngs_modulus_gpa": 137.08, "mean_coordination": 4.918, "mean_bond_length_angstrom": 2.035, "formation_energy_ev_per_atom": 0.327, "pressure_gpa": -4.961, "bulk_modulus_gpa": 72.615, "shear_modulus_gpa": 57.821, "hse06_gap_between_levels_at_gamma_ev": 0.353, "failures": ["It gave no response to a field. Its ε∞ was very uneven or far too large, as a level in the gap can make it, and is left out."], "structure_from_the_learned_potential": {"cubic_cell_side_angstrom": 11.431, "positions_angstrom": {"B": [[11.368, 11.254, 2.565], [5.356, 9.288, 10.263], [4.929, 0.308, 3.879], [4.77, 6.213, 11.188], [0.014, 2.799, 5.187], [4.702, 1.133, 10.375], [3.439, 3.145, 4.397], [10.879, 8.382, 1.25], [6.29, 9.557, 0.42], [9.543, 10.629, 2.531], [5.859, 2.514, 10.327], [9.613, 10.44, 10.983], [3.849, 2.969, 2.7], [4.422, 2.765, 9.447], [10.06, 0.628, 0.011], [3.36, 1.493, 3.754], [7.293, 2.132, 3.456], [7.762, 8.536, 0.576], [10.663, 2.081, 6.518], [6.433, 3.463, 4.471], [6.402, 0.962, 10.653], [4.88, 7.762, 4.452], [7.137, 1.889, 5.191], [10.909, 9.523, 2.608], [10.618, 9.054, 11.156], [10.051, 0.751, 1.813], [7.366, 6.849, 1.104], [4.787, 3.698, 5.403], [6.196, 8.034, 9.313], [3.04, 2.505, 8.457], [0.808, 1.374, 5.893], [0.137, 0.518, 0.898], [4.149, 1.869, 5.472], [5.693, 0.784, 5.534], [11.289, 10.796, 10.866], [6.381, 6.944, 4.575], [7.073, 9.092, 10.377], [6.182, 1.001, 2.568], [9.276, 9.35, 0.974], [4.498, 1.376, 2.391], [5.782, 2.457, 6.144], [6.376, 5.691, 0.086], [10.984, 3.275, 3.656], [6.792, 0.527, 4.152], [5.982, 6.3, 9.821], [5.714, 2.842, 2.432], [6.405, 8.235, 1.619], [5.588, 6.651, 1.346], [4.837, 4.061, 3.669], [5.29, 7.218, 6.043], [8.877, 11.127, 0.993], [7.431, 1.864, 9.606]], "Si": [[8.766, 8.324, 7.353], [6.659, 8.648, 3.556], [8.173, 10.423, 4.066], [7.448, 5.24, 4.165], [0.641, 11.255, 9.031], [6.376, 5.199, 8.168], [3.531, 4.679, 10.846], [6.196, 8.534, 7.358], [2.066, 9.811, 5.214], [4.088, 9.725, 3.882], [1.62, 1.739, 0.398], [3.256, 4.46, 8.562], [10.847, 2.185, 8.545], [8.765, 1.546, 6.398], [8.506, 10.01, 9.407], [0.008, 8.596, 4.309], [8.733, 5.784, 2.156], [1.481, 2.038, 9.529], [5.028, 6.071, 3.214], [7.782, 0.43, 8.196], [9.303, 2.425, 2.682], [9.292, 2.216, 10.349], [8.824, 3.723, 0.834], [4.236, 7.538, 9.611], [9.832, 7.85, 9.417], [7.444, 6.459, 6.373], [0.869, 9.923, 1.138], [7.805, 7.117, 10.454], [9.778, 9.657, 5.711], [4.606, 10.875, 9.164], [2.457, 3.702, 1.346], [0.671, 4.733, 2.624], [10.983, 0.016, 6.849], [2.676, 1.435, 6.816], [2.557, 10.672, 7.674], [1.402, 0.452, 4.093], [5.908, 10.922, 7.146], [6.28, 2.908, 8.217], [6.888, 0.008, 0.898], [1.524, 3.899, 4.577], [3.68, 0.657, 0.67], [4.543, 8.347, 0.536], [3.188, 9.901, 1.594], [4.578, 5.354, 6.7], [10.9, 6.81, 2.546], [6.481, 3.653, 0.557]]}}, "structure_relaxed_by_dft": {"cubic_cell_side_angstrom": 11.431, "positions_angstrom": {"B": [[11.364, 11.259, 2.591], [5.349, 9.28, 10.245], [4.924, 0.333, 3.863], [4.762, 6.175, 11.16], [0.146, 2.581, 5.072], [4.703, 1.152, 10.398], [3.438, 3.151, 4.387], [10.844, 8.418, 1.351], [6.289, 9.581, 0.393], [9.556, 10.569, 2.49], [5.851, 2.543, 10.315], [9.616, 10.43, 10.922], [3.87, 2.989, 2.692], [4.335, 2.82, 9.563], [10.046, 0.615, 0.01], [3.369, 1.51, 3.749], [7.282, 2.156, 3.451], [7.737, 8.535, 0.569], [10.69, 2.042, 6.498], [6.428, 3.493, 4.542], [6.391, 0.981, 10.672], [4.871, 7.774, 4.428], [7.139, 1.915, 5.181], [11.041, 9.53, 2.679], [10.566, 9.003, 11.189], [10.054, 0.732, 1.82], [7.344, 6.857, 1.108], [4.775, 3.715, 5.417], [6.165, 8.028, 9.296], [3.037, 2.547, 8.449], [0.831, 1.321, 6.011], [0.129, 0.515, 0.886], [4.132, 1.876, 5.475], [5.68, 0.787, 5.533], [11.297, 10.79, 10.859], [6.374, 6.955, 4.567], [7.076, 9.114, 10.345], [6.194, 1.033, 2.559], [9.215, 9.372, 0.928], [4.477, 1.363, 2.382], [5.755, 2.445, 6.167], [6.364, 5.67, 0.095], [11.059, 3.195, 3.605], [6.787, 0.532, 4.153], [5.984, 6.299, 9.821], [5.721, 2.837, 2.402], [6.372, 8.255, 1.605], [5.571, 6.641, 1.338], [4.841, 4.058, 3.681], [5.258, 7.204, 6.022], [8.873, 11.109, 0.986], [7.419, 1.818, 9.61]], "Si": [[8.859, 8.341, 7.42], [6.66, 8.64, 3.535], [8.176, 10.397, 4.052], [7.458, 5.287, 4.197], [0.656, 11.263, 9.014], [6.374, 5.188, 8.166], [3.576, 4.593, 10.792], [6.171, 8.526, 7.325], [2.086, 9.885, 5.25], [4.079, 9.751, 3.884], [1.619, 1.735, 0.389], [3.124, 4.506, 8.507], [10.84, 2.254, 8.548], [8.786, 1.604, 6.38], [8.514, 10.031, 9.338], [0.078, 8.578, 4.39], [8.726, 5.779, 2.162], [1.453, 2.1, 9.511], [4.998, 6.062, 3.207], [7.795, 0.472, 8.151], [9.296, 2.444, 2.661], [9.284, 2.197, 10.327], [8.836, 3.736, 0.804], [4.172, 7.531, 9.57], [9.94, 7.699, 9.506], [7.489, 6.484, 6.45], [0.853, 9.93, 1.109], [7.802, 7.122, 10.446], [9.796, 9.652, 5.717], [4.626, 10.873, 9.153], [2.465, 3.711, 1.31], [0.713, 4.737, 2.62], [10.903, 0.013, 6.899], [2.709, 1.395, 6.863], [2.606, 10.641, 7.72], [1.388, 0.533, 4.097], [5.928, 10.914, 7.128], [6.266, 2.904, 8.214], [6.891, 0.026, 0.9], [1.534, 3.953, 4.622], [3.656, 0.635, 0.664], [4.531, 8.332, 0.501], [3.174, 9.877, 1.57], [4.548, 5.363, 6.705], [10.878, 6.795, 2.621], [6.499, 3.66, 0.56]]}}, "run_times": ["melt and quenches on learned NEPs in LAMMPS, and an anneal on PET-MAD-S 1.6, 6 runs (98 to 102 atoms): 4,674 to 7,760 s each on 4 vCPUs (AMD EPYC).", "r²SCAN+rVV10 relaxation in VASP, 6 runs (98 to 102 atoms): 407 to 1,359 s each on 16 vCPUs (AMD EPYC, Intel Xeon).", "r²SCAN response to a field in VASP, 3 runs (98 to 102 atoms): 1,373 to 1,684 s each on 16 vCPUs (AMD EPYC).", "r²SCAN+rVV10 force constants in VASP, 3 runs (98 to 102 atoms): 417 to 725 s each on 16 vCPUs (AMD EPYC).", "r²SCAN+rVV10 elastic constants in VASP, 6 runs (98 to 102 atoms): 699 to 1,069 s each on 16 vCPUs (AMD EPYC).", "HSE06 levels in VASP, 4 runs (98 to 102 atoms): 65 to 90 s each on 16 vCPUs (AMD EPYC, Intel Xeon).", "r²SCAN optical spectrum in VASP, 4 runs (98 to 102 atoms): 278 to 371 s each on 16 vCPUs (AMD EPYC).", "r²SCAN response to a field in VASP, with no result: 68 s on 16 vCPUs (AMD EPYC)."]}